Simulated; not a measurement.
{"formula": "YV6Sn4", "space_group": "R-3m", "property": "plasma frequency and Fermi velocity", "method": {"name": "r²SCAN", "program": "The DFT code and BoltzTraP2 26.3.1", "known_error": "In our tests on 28 metals, its plasma frequencies missed the measured ones by 13% in the median and were mostly too high, most of all in the magnets Fe and FeSn, at 1.7 and 2.6 times the measured."}, "notes": ["BoltzTraP2 interpolated the bands from 1590 irreducible k-points. The sums over the Fermi surface are at 300 K, without spin–orbit coupling, averaged over magnetic domains. The plasma frequency is Drude's, unscreened. All electrons are taken to have one mean free path λ, which isn't calculated. Correlations that make electrons heavier are left out.", "These are the figures of the magnetic order that is given, and can change much with that order.", "The remaining notes are on the crystal's structure and ground state.", "r²SCAN can give a metal moments that are too large, or that the real one lacks, and can choose the wrong order."], "caution": "The crystal's structure or ground state is in some doubt; see the notes after the results.", "values": {"plasma_frequency_eV": 2.27, "rms_fermi_velocity_1e5_m_per_s": 2.96, "resistivity_times_mean_free_path_1e-16_ohm_m2": 29.9, "lowest_plasma_frequency_eV": 1.68, "highest_plasma_frequency_eV": 2.52, "resistivity_times_mean_free_path_along_best_axis_1e-16_ohm_m2": 25.0, "resistivity_times_mean_free_path_along_worst_axis_1e-16_ohm_m2": 49.3}, "structure": {"cell": {"a": 5.574, "c": 22.106}, "sites": [["Y", "3a", 0, 0, 0], ["V", "18h", 0.1514, 0.8486, 0.4393], ["Sn", "6c", 0, 0, 0.1315], ["Sn", "6c", 0, 0, 0.3292]], "relaxed_in": "r²SCAN", "starting_structure": "a calculated one from the Open Quantum Materials Database"}, "ground_state": {"method": "r²SCAN", "program": "dft", "energy_above_hull_meV_per_atom": 35, "magnetic_order": "antiferromagnetic", "kind_of_order_is_decided_in_this_method": false}, "notes_on_the_results": {"notes": ["The plasma frequency is 2.52 eV in the ab plane and 1.68 along c, with a root mean square of 2.27. On their own k-mesh, these sums have 0.41 states per eV and atom at the Fermi level.", "The resistivity times λ is 25.0 × 10⁻¹⁶ Ω m² in the ab plane and 49.3 along c, with a harmonic mean of 29.9.", "The remaining notes are on the crystal's structure and ground state.", "The magnetic order is undecided, since the lowest states are too close to rank with confidence.", "In its magnetic order, a distortion strains the crystal by up to 1.0% and shifts atoms by up to 0.08 Å, which is averaged out in the structure that is given."]}, "run_times": {"this_property": ["r²SCAN single point with band energies, 6 runs (11 atoms, 450 k-points, spin-polarised): from 61 s (bands at 320 k-points) to 91 s (bands at 203 k-points) on 16 vCPUs (AMD EPYC), summing to 8.1 min.", "BoltzTraP2, band interpolation and Boltzmann transport, 3 runs (11 atoms): from 4 s (14 bands, 203 irreducible k-points) to 16 s (16 bands, 1,590 irreducible k-points) on 4 vCPUs (AMD EPYC), summing to 25 s.", "Together these used 2.2 vCPU-hours."]}}